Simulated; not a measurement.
{"formula": "MgHg3Te4", "space_group": "P-43m", "property": "point defect", "of": {"defect": "interstitial Te"}, "method": {"name": "r²SCAN+rVV10 supercell at one k-point, searched from several starting structures in PBEsol, corrected for its size, and set against HSE06's band edges", "program": "VASP 6.6.1, with our DFT code for the band edges and the permittivity, and pydefect 0.10.1 for the correction", "known_error": "This sort of defect wasn't checked systematically, but donors' levels deeper than 0.1 eV were 0.4 eV from measured ones on average, and anion vacancies' 0.6 eV; formation energies were 0.5 eV off for Schottky and Frenkel pairs, nearly all in halides, and a like calculation of neutral oxygen vacancies was 0.8 eV off."}, "notes": ["Charges from +4 to −2 were calculated, in a supercell of 48 atoms whose images lie 11.3 Å apart. There, at one mean-value k-point, away from Γ, VASP relaxed 23 defect structures with PBEsol, and then, with r²SCAN+rVV10, the best at each charge that the defect held. A relaxation stops, often at its first step in the second functional, once it is predicted to gain under 4 meV more in the first or 8 meV in the second, and that gain is counted. One that runs out of steps may have up to 50 meV left. The size correction (after Kumagai and Oba) uses a static permittivity of 16.8, from our DFT code's perturbation theory with r²SCAN. That functional gives this crystal a direct gap of only 0.40 eV, so the permittivity is a rough one, from a coarse k-mesh that avoids the points of high symmetry.", "The remaining notes are on the crystal's structure and ground state.", "The ground state's two gaps alone don't show whether spin–orbit coupling has inverted the bands.", "With spin–orbit coupling a gap in r²SCAN+rVV10 is usually too narrow, unless the bands are inverted, so it needn't be nearer the real one than the gap without."], "caution": "Some of these results are doubtful; see the notes after them.", "structure": {"cell": {"a": 6.504}, "sites": [["Mg", "1a", 0, 0, 0], ["Hg", "3c", 0, 0.5, 0.5], ["Te", "4e", 0.2473, 0.2473, 0.2473]], "relaxed_in": "r²SCAN+rVV10", "starting_structure": "a calculated one, made by putting other elements into a structure from the Materials Project or the Crystallography Open Database and relaxing it with the learned potential PET-OMat"}, "values": {"host_band_gap_eV": 0.77, "stable_charges": [2, 0], "transition_levels": [{"charges": "+2/0", "above_valence_band_eV": 0.32, "below_conduction_band_eV": 0.45}], "formation_energy_with_fermi_level_at_valence_band_top_eV": {"+4": 1.72, "+3": 1.22, "+2": 0.9, "+1": 1.33, "0": 1.53}, "formation_energy_with_fermi_level_in_mid_gap_eV": 1.53, "growth_for_these_energies": {"favours_the_defect": "most", "chemical_potentials_from_elements_at_0_K_eV": {"Te": -0.09}, "in_equilibrium_with": ["the phases into which the crystal would decompose, in its place", "solid MgTe from the Materials Project", "solid MgTe₂ from the Materials Project"]}, "opposite_growth": {"chemical_potentials_from_elements_at_0_K_eV": {"Te": -0.32}, "in_equilibrium_with": ["the phases into which the crystal would decompose, in its place", "elemental Hg", "solid HgTe from the Materials Project"], "adds_to_formation_energy_eV": 0.23}, "capture_of_a_carrier": {"charge_before": 1, "captures": "hole", "zero_phonon_line_eV": 0.43, "relaxation_energy_eV": 0.71, "mean_phonon_energy_meV": null, "huang_rhys_factor": null, "classical_barrier_to_nonradiative_capture_eV": null, "emission_peak_if_radiative_eV": null, "emission_width_at_300_K_eV": null}}, "ground_state": {"method": "r²SCAN+rVV10", "program": "our DFT code", "energy_above_hull_meV_per_atom": 13, "magnetic_order": "none"}, "notes_on_the_results": {"notes": ["Aligned by the mean electrostatic potential, HSE06's valence-band top lies 0.21 eV below r²SCAN+rVV10's, and its conduction-band bottom 0.19 eV above r²SCAN+rVV10's, whose gap is 0.36 eV with the supercell's settings. These values leave out spin–orbit coupling, which narrows the ground state's gap by 0.24 eV. Unless it is said below, a deep level stays put while those edges move, so its depth changes by that edge's shift.", "The level (+2/0) takes more than one electron at once (negative U), and there the charge +1 lies 0.11 eV higher.", "At a charge of 0, it has 1 Hg at 2.73 Å, 2 Te at 2.84 to 3.14 Å and 1 Mg at 2.92 Å, and one Te atom has moved 1.2 Å away from it. At a charge of +2, it has 2 Te at 2.79 Å and 1 Hg at 2.98 Å, and one Hg atom has moved 1.7 Å away from it.", "These energies put the crystal 13 meV per atom above its competing phases of other formulas, which is within the functional's error, so it is taken as level with them, which narrows the chemical potentials' range or fixes them. From its element at 0 K, whatever else that would form, it costs 0.09 eV less.", "At a charge of +1 the defect can capture a hole from the valence-band top, which frees 0.43 eV. The atoms then rearrange, by 72.8 amu^½ Å in mass-weighted distance, and give 0.71 eV to phonons, which is more than that, so it gives off no light. Of that relaxation, 0.02 eV is the correction for the cell's size, mostly for the ions' polarisation beyond it. The motion and its forces are only those within the cell. An atom moves by 1.5 Å or more, so that distance is too long if a like site lies nearer. By the forces that set off that motion, the phonons' mean energy is 5 meV, and so the Huang–Rhys factor is 155. The two states' parabolas cross 0.03 eV up, which is the classical barrier to capture without light. Any error in HSE06's gap passes into these energies. This capture is at the level (+2/+1), 0.43 eV above the valence-band top and 0.34 eV below the conduction-band bottom. That isn't among the levels above, since the state at a charge of +1 misses being stable by 0.11 eV where it comes nearest. In that state, with one unpaired electron and 73% of the atoms' spin on three Te, it has 2 Te at 2.74 to 3.18 Å, 1 Hg at 2.81 Å and 1 Mg at 2.96 Å, and one Te atom has moved 1.2 Å away from it. One pair of parabolas doesn't describe so long a move, so the phonons' energy, the Huang–Rhys factor and the barrier can't be trusted. In our tests in GaN, this method's emission peaks were 0.15 to 0.9 eV too low.", "With the Fermi level at the valence-band top, the formation energy is 3.44 eV at a charge of −1 and 5.66 eV at −2. By these runs those charges are never stable, and in a larger cell the defect may not keep them.", "The size correction reaches 1.9 eV, so the energy at a charge of +4 is less sure. Each charge's spin was chosen at a k-point that splits degenerate levels, and in PBEsol unless another came close there, so a higher one may be the true one. Only its likeliest places were calculated, so a lower one may have been missed. Only the nearest neighbours are listed, so longer bonds may be left out.", "Another form of this crystal is 1 meV per atom lower, so this one may be unstable to a distortion that this supercell can't hold.", "The remaining notes are on the crystal's structure and ground state.", "In r²SCAN+rVV10, a gap as narrow as this crystal's is often half the real one, or less."]}, "run_times": {"this_property": ["Our DFT code, r²SCAN single point, 2 runs (8 atoms): 5 s (32 k-points) and 10 s (128 k-points) on 4 vCPUs (Intel Xeon 6975P-C).", "Our DFT code, r²SCAN single point with band energies, 3 runs (8 atoms, 5×5×5 k-mesh): from 7 s (bands at 4 k-points) to 26 s (bands at 36 k-points) on 4 vCPUs, summing to 45 s.", "Our DFT code, HSE06 single point with band energies (8 atoms, 54 k-points, bands at 1 k-point): 41 s on 16 vCPUs (AMD EPYC).", "Our DFT code, r²SCAN DFPT permittivity and Born charges with their ground state (8 atoms, 32 k-points): 5.0 min on 4 vCPUs (Intel Xeon 6975P-C).", "Our DFT code, r²SCAN DFPT Γ-point phonons with their ground state (8 atoms, 32 k-points): 13 min on 4 vCPUs (Intel Xeon 6975P-C).", "pydefect, finite-size charge corrections, 26 runs: 2 to 3 s each on 4 vCPUs (AMD EPYC), summing to 64 s.", "Its runs, timed or not, include those on the perfect crystal, and any on an element, but not those behind its hull of competing phases."]}}